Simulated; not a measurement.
{"formula": "YSb", "space_group": "Fm-3m", "property": "relaxed structure and ground state", "method": {"name": "r²SCAN", "program": "dft", "spin_orbit_shift_from": {"band gap": "r²SCAN+SOC", "formation energy": "r²SCAN+SOC"}, "in_general": "The crystal is relaxed with density functional theory in a plane-wave PAW code, using r²SCAN, a meta-GGA functional, with spin. DFT starts from a learned potential's guess (PET-MAD or PET-OMat) where that lies near the starting structure, and from the starting structure too where the guess goes far. A few collinear magnetic orders are tried wherever a moment survives, and the relaxation keeps the starting symmetry unless such an order lowers it. All this is at 0 K, for perfectly ordered crystals, without zero-point energy, spin–orbit coupling, a Hubbard U or long-range dispersion forces."}, "structure": {"cell": {"a": 6.209}, "sites": [["Y", "4a", 0, 0, 0], ["Sb", "4b", 0.5, 0.5, 0.5]], "relaxed_in": "r²SCAN", "starting_structure": "a measured one from the Crystallography Open Database", "before_relaxation": {"space_group": "Fm-3m", "cell": {"a": 6.164}, "sites": [["Y", "4a", 0, 0, 0], ["Sb", "4b", 0.5, 0.5, 0.5]]}}, "values": {"volume_Å3_per_atom": 29.92, "density_g_per_cm3": 5.85, "formation_energy_eV_per_atom": -1.399, "cohesive_energy_eV_per_atom": 4.73, "band_gap_eV": 0.0, "formation_energy_with_spin_orbit_eV_per_atom": -1.402, "band_gap_with_spin_orbit_eV": 0.0, "magnetic_order": "none"}, "measured": ["Measured at an unlisted temperature: a = 6.164 Å (Schmidt and McMasters, Journal of the Less-Common Metals 21, 415, 1970; COD 1539216). The relaxed volume is 2.2% larger."], "notes_on_the_results": {"notes": ["Relaxed YSb: space group Fm-3m, 2 atoms in the primitive cell, 29.92 Å³ per atom, 5.85 g/cm³", "Neighbours: Y has 6 Sb at 3.10 Å [octahedron]. Sb has 6 Y at 3.10 Å [octahedron].", "Formation energy: −1.399 eV per atom, from hcp Y (space group P6_3/mmc, ferromagnetic in r²SCAN, unlike the real metal; the moments lower it by about 40 meV per atom) and rhombohedral Sb (space group R-3m).", "Magnetism: no moments. No lower state came from starting with parallel spins.", "Band gap (r²SCAN): none, so it is a metal. Its electrons could fill whole bands, but these overlap the next by at least 0.84 eV. The density of states at the Fermi level, averaged over about 0.1 eV, is 0.11 per eV per atom.", "In r²SCAN it is a metal with spin–orbit coupling and without it. The coupling hardly changes the density of states at the Fermi level.", "In r²SCAN the coupling lowers the formation energy by 0.003 eV per atom, to −1.402."]}, "run_times": {"this_calculation": ["r²SCAN single point, 4 runs (2 atoms): from 1 s (1,024 k-points, light settings) to 7 s (6×6×6 k-mesh, spin-polarised) on 4 vCPUs, summing to 15 s.", "r²SCAN relaxation, 2 runs (2 atoms): 8 s (15×15×15 k-mesh, 2 steps) and 17 s (12×12×12 k-mesh, 4 steps) on 4 vCPUs.", "r²SCAN single point with band energies (2 atoms, 9×9×9 k-mesh, bands at 132 k-points): 2 s on 4 vCPUs (AMD EPYC).", "r²SCAN single point with density of states (2 atoms, 13×13×13 k-mesh): 4 s on 4 vCPUs (AMD EPYC).", "r²SCAN+SOC single point with density of states (2 atoms, 13×13×13 k-mesh): 12 s on 4 vCPUs (AMD EPYC).", "Together these used 3.9 vCPU-minutes."]}}